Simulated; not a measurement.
{"formula": "WMoSe2S2", "space_group": "P-6m2", "property": "point defect", "of": {"defect": "Mo vacancy"}, "method": {"name": "r²SCAN+rVV10 supercell at one k-point, searched from several starting structures in PBEsol, corrected for its size, and set against HSE06's band edges", "program": "VASP 6.6.1, with our DFT code for the band edges and the permittivity, and pydefect 0.10.1 for the correction"}, "notes": ["Charges from +2 to −4 were calculated, in a supercell of 54 atoms whose images lie 9.7 Å apart. There, at one mean-value k-point, away from Γ, VASP relaxed 38 defect structures with PBEsol, and then, with r²SCAN+rVV10, the best at each charge that the defect held. A relaxation stops, often at its first step in the second functional, once it is predicted to gain under 4 meV more in the first or 8 meV in the second, and that gain is counted. One that runs out of steps may have up to 50 meV left. The size correction (after Kumagai and Oba) uses a static permittivity of 6.1 to 14.9 by axis."], "caution": "Some of these results are doubtful; see the notes after them.", "values": {"host_band_gap_eV": 1.25, "stable_charges": [0, -1], "further_charges_may_be_stable": true, "transition_levels": [{"charges": "0/-1", "above_valence_band_eV": null, "below_conduction_band_eV": null}], "formation_energy_with_fermi_level_at_valence_band_top_eV": {"0": null, "-1": 4.29, "-3": 7.44}, "formation_energy_with_fermi_level_in_mid_gap_eV": null, "growth_for_these_energies": {"favours_the_defect": "most", "chemical_potentials_from_elements_at_0_K_eV": {"Mo": -2.26}, "in_equilibrium_with": ["the phases into which the crystal would decompose, in its place", "elemental Se", "solid MoSe₂ from the Materials Project"]}, "opposite_growth": {"chemical_potentials_from_elements_at_0_K_eV": {"Mo": -0.23}, "in_equilibrium_with": ["the phases into which the crystal would decompose, in its place", "elemental W", "solid WS₂ from the Materials Project", "solid MoSe₂ from the Materials Project", "solid Mo₃Se₄S₂ from our own calculations"], "adds_to_formation_energy_eV": 2.03}, "unpaired_electrons": {"0": 2, "-1": null}}, "structure": {"cell": {"a": 3.232, "c": 12.814}, "sites": [["W", "1a", 0, 0, 0], ["Mo", "1d", "1/3", "2/3", 0.5], ["Se", "2g", 0, 0, 0.3687], ["S", "2h", "1/3", "2/3", 0.1204]], "relaxed_in": "r²SCAN+rVV10", "starting_structure": "a calculated one from the Alexandria database"}, "ground_state": {"method": "r²SCAN+rVV10", "program": "our DFT code", "energy_above_hull_meV_per_atom": 13, "magnetic_order": "none"}, "notes_on_the_results": {"notes": ["Aligned by the mean electrostatic potential, HSE06's valence-band top lies 0.23 eV below r²SCAN+rVV10's, and its conduction-band bottom 0.10 eV above r²SCAN+rVV10's, whose gap is 0.93 eV with the supercell's settings. These values leave out spin–orbit coupling, which narrows the ground state's gap by 0.04 eV. Unless it is said below, a deep level stays put while those edges move, so its depth changes by that edge's shift.", "It isn't clear whether one of its orbitals shifts with a band edge from r²SCAN to HSE06, which leaves its acceptor level (between 0.25 and 0.70 eV above the valence-band top) unsettled.", "At a charge of −1, with three unpaired electrons and 73% of the atoms' spin on four Mo and two Se, its 6 nearest Se (at first 2.51 Å away) move by up to 0.1 Å outwards and 0.2 Å inwards. At a charge of 0, with two unpaired electrons and 69% of the atoms' spin on four Mo, its 6 nearest Se (at first 2.51 Å away) move by up to 0.1 Å outwards and 0.3 Å inwards.", "These energies put the crystal 13 meV per atom above its competing phases of other formulas, which is within the functional's error, so it is taken as level with them, which narrows the chemical potentials' range or fixes them.", "At a charge of −1 the defect can capture a hole from the valence-band top, which frees 0.70 eV. Its luminescence isn't settled, since its level (0/−1) turns on whether one of its orbitals moves with a band edge, which is in doubt, so these numbers are only for information. The atoms then move, by 2.1 amu^½ Å in mass-weighted distance, and give 0.05 eV to phonons, so the emission peaks at 0.65 eV. They relax too little within the cell for the phonons' energy to be told from noise, but by a classical estimate the band is 0.12 eV wide at half its height at 300 K. As it came, that energy is 27 meV, for a Huang–Rhys factor of 1.7, which is only for information. The two states' parabolas cross 2.3 eV up, which is the classical barrier to capture without light. Any error in HSE06's gap passes into these energies.", "At a charge of −2 or above, the vacancy's holes can bond the anions around it in many ways. So further starting structures brought those anions together, or moved one towards the empty site. The most promising new structures, if any, were also relaxed in r²SCAN+rVV10, and count where it finds them clearly lower. A still lower one isn't ruled out. The spin isn't settled, since with one unpaired electron the charge of −1 lies only about 0.04 eV higher than with three.", "These numbers aren't settled, and are only for information. With the Fermi level at the valence-band top, the formation energy came out at 3.59 eV at a charge of 0 and 5.61 eV at −2. Counted from the valence-band top, the runs put the level (0/−1) at 0.70 eV. In mid-gap the formation energy came out at 3.59 eV.", "With the Fermi level at the valence-band top, the formation energy is 4.80 eV at a charge of +2 and 4.72 eV at +1. By these runs those charges are never stable, and in a larger cell the defect may not keep them.", "At a charge of −3, where it isn't stable, the last carriers may be the band's own, which only so small a cell holds near the defect. The size correction reaches 1.7 eV, so the energy at a charge of −3 is less sure. Each charge's spin was chosen at a k-point that splits degenerate levels, and in PBEsol unless another came close there, so a higher one may be the true one.", "The remaining notes are on the crystal's structure and ground state.", "At its size, the gap in r²SCAN+rVV10 is typically 20 to 40% too narrow, by our tests, and can be under half the real one."], "on_the_method": {"known_error": "This sort of defect wasn't checked systematically, but donors' levels deeper than 0.1 eV were 0.4 eV from measured ones on average, and anion vacancies' 0.6 eV; formation energies were 0.5 eV off for Schottky and Frenkel pairs, nearly all in halides, and a like calculation of neutral oxygen vacancies was 0.8 eV off."}}, "run_times": {"this_property": ["Our DFT code, r²SCAN single point, 2 runs (6 atoms): 3 s (98 k-points) and 6 s (432 k-points) on 4 vCPUs (AMD EPYC).", "Our DFT code, r²SCAN single point with band energies, 3 runs (6 atoms): from 6 s (300 k-points, bands at 12 k-points) to 20 s (300 k-points, bands at 124 k-points) on 4 vCPUs, summing to 35 s.", "Our DFT code, HSE06 single point with band energies (6 atoms, 243 k-points, bands at 2 k-points): 54 s on 16 vCPUs (Intel Xeon).", "Our DFT code, HSE06 single point (6 atoms, 243 k-points): 59 s on 16 vCPUs (AMD EPYC).", "Our DFT code, r²SCAN DFPT Γ-point phonons, permittivity and Born charges with their ground state (6 atoms, 300 k-points, further k-points of its own for the field's response): 19 s on 16 vCPUs (AMD EPYC).", "pydefect, finite-size charge corrections, 38 runs: 2 to 3 s each on 4 vCPUs, summing to 1.7 min.", "Its runs, timed or not, include those on the perfect crystal, and any on an element, but not those behind its hull of competing phases."]}}